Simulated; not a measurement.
{"formula": "Li2CdSiS4", "space_group": "Pmn2_1", "property": "phonon spectrum", "method": {"name": "harmonic phonons by finite displacements in r²SCAN", "program": "The DFT code for the forces and phonopy 4.13 for the interpolation, with our own scripts for the force constants and sums", "known_error": "In our tests of r²SCAN on insulators without moments, the highest optical frequency at Γ, without any longitudinal shift, was typically 1.3% from the measured one (91 crystals) and the entropy at 298 K 1.2% (62), with nine in ten within about 6 and 4%, but one soft polar mode was 30% too low."}, "notes": ["The force constants are from frozen waves at 8 distinct wavevectors, on a superlattice that is at least 12 Å across.", "The LO–TO splitting is from Born charges and ε∞ found by perturbation theory with r²SCAN.", "The optical frequencies at Γ are without the shift of the longitudinal modes.", "The sums over the modes are given whether or not the crystal survives to each temperature, and leave out anharmonicity and thermal expansion.", "An instability between the calculated wavevectors could be missed, as could a weak one to a uniform strain.", "The Debye temperature is that of a Debye spectrum with the same mean frequency, and can lie far from the usual one, which rests on the sound waves.", "The dispersion's lines are in the reciprocal axes of the conventional cell, and run from Γ up to the wave that doubles the primitive cell. A point with * is interpolated, which is least sure for the lowest branches, and can make a real mode imaginary. At ζ = 0 the longitudinal modes have their shift for that direction.", "Wavevectors q are in the reciprocal axes of the conventional cell.", "The remaining notes are on the crystal's structure and ground state.", "The gap in r²SCAN is typically 20 to 30% too narrow, by our tests."], "values": {"has_imaginary_modes": false, "highest_frequency_cm-1": 565, "optical_frequencies_at_gamma_cm-1": [52, 62, 72, 79, 86, 95, 103, 126, 141, 152, 164, 165, 187, 194, 203, 205, 210, 223, 226, 254, 263, 273, 275, 290, 295, 340, 344, 345, 348, 357, 357, 360, 363, 376, 384, 385, 386, 396, 426, 495, 506, 507, 516, 521, 540], "highest_longitudinal_frequency_at_gamma_cm-1": 565, "frequencies_at_zone_boundary_cm-1": {"q = (0, 1/2, 0)": [36, 41, 50, 62, 63, 73, 87, 94, 97, 115, 116, 129, 135, 144, 181, 189, 190, 199, 208, 214, 237, 238, 240, 248, 272, 277, 289, 291, 344, 347, 347, 349, 351, 359, 360, 376, 380, 383, 385, 392, 423, 429, 496, 510, 510, 514, 522, 563], "q = (0, 0, 1/2)": [47, 47, 53, 53, 64, 64, 88, 88, 103, 103, 114, 114, 144, 144, 185, 185, 189, 189, 211, 211, 237, 237, 257, 257, 272, 272, 291, 291, 350, 350, 351, 351, 360, 360, 365, 365, 380, 380, 382, 382, 427, 427, 503, 503, 527, 527, 541, 541], "q = (1/2, 0, 0)": [48, 48, 52, 52, 79, 79, 93, 93, 121, 121, 126, 126, 145, 145, 170, 170, 204, 204, 207, 207, 225, 225, 260, 260, 275, 275, 295, 295, 340, 340, 348, 348, 353, 353, 359, 359, 379, 379, 391, 391, 417, 417, 507, 507, 515, 515, 543, 543], "q = (0, 1/2, 1/2)": [50, 50, 59, 59, 68, 68, 91, 91, 110, 110, 115, 115, 159, 159, 165, 165, 176, 176, 213, 213, 248, 248, 258, 258, 270, 270, 282, 282, 348, 348, 349, 349, 361, 361, 363, 363, 380, 380, 392, 392, 431, 431, 506, 506, 531, 531, 538, 538], "q = (1/2, 1/2, 0)": [51, 51, 58, 58, 76, 76, 97, 97, 110, 110, 131, 131, 158, 158, 172, 172, 195, 195, 214, 214, 227, 227, 245, 245, 275, 275, 292, 292, 344, 344, 350, 350, 351, 351, 362, 362, 377, 377, 395, 395, 423, 423, 506, 506, 511, 511, 543, 543], "q = (1/2, 1/2, 1/2)": [56, 56, 62, 62, 76, 76, 105, 105, 109, 109, 128, 128, 138, 138, 174, 174, 203, 203, 208, 208, 236, 236, 249, 249, 272, 272, 284, 284, 343, 343, 347, 347, 362, 362, 363, 363, 382, 382, 393, 393, 428, 428, 518, 518, 521, 521, 533, 533], "q = (1/2, 0, 1/2)": [58, 58, 60, 60, 76, 76, 93, 93, 107, 107, 121, 121, 163, 163, 172, 172, 191, 191, 207, 207, 225, 225, 263, 263, 274, 274, 291, 291, 345, 345, 351, 351, 359, 359, 362, 362, 376, 376, 391, 391, 425, 425, 512, 512, 518, 518, 540, 540]}, "dispersion_cm-1": {"(ζ, 0, 0)": {"ζ = 0": [0, 0, 0, 52, 62, 72, 86, 86, 95, 103, 126, 141, 152, 164, 165, 187, 194, 203, 205, 214, 226, 233, 254, 263, 273, 275, 290, 295, 340, 344, 347, 349, 357, 357, 362, 363, 375, 384, 386, 396, 397, 425, 506, 507, 516, 521, 540, 546], "ζ = 1/4*": [26, 27, 54, 61, 62, 74, 92, 94, 97, 109, 124, 135, 147, 166, 166, 174, 201, 203, 206, 211, 226, 229, 256, 262, 274, 275, 293, 295, 338, 344, 346, 348, 355, 355, 360, 361, 376, 382, 388, 392, 407, 423, 507, 508, 513, 519, 540, 546], "ζ = 1/2": [48, 48, 52, 52, 79, 79, 93, 93, 121, 121, 126, 126, 145, 145, 170, 170, 204, 204, 207, 207, 225, 225, 260, 260, 275, 275, 295, 295, 340, 340, 348, 348, 353, 353, 359, 359, 379, 379, 391, 391, 417, 417, 507, 507, 515, 515, 543, 543]}, "(0, ζ, 0)": {"ζ = 0": [0, 0, 0, 52, 62, 72, 79, 86, 95, 104, 126, 142, 152, 164, 165, 187, 194, 205, 206, 210, 223, 226, 254, 263, 273, 276, 290, 298, 343, 344, 345, 349, 357, 360, 363, 375, 384, 385, 386, 396, 404, 426, 495, 506, 507, 516, 523, 565], "ζ = 1/4*": [26, 27, 49, 51, 65, 72, 81, 89, 97, 105, 132, 132, 140, 143, 181, 184, 192, 204, 209, 213, 229, 233, 246, 256, 272, 277, 290, 295, 343, 344, 347, 352, 355, 356, 361, 378, 382, 384, 385, 389, 418, 426, 496, 507, 509, 517, 521, 564], "ζ = 1/2": [36, 41, 50, 62, 63, 73, 87, 94, 97, 115, 116, 129, 135, 144, 181, 189, 190, 199, 208, 214, 237, 238, 240, 248, 272, 277, 289, 291, 344, 347, 347, 349, 351, 359, 360, 376, 380, 383, 385, 392, 423, 429, 496, 510, 510, 514, 522, 563]}, "(0, 0, ζ)": {"ζ = 0": [0, 0, 0, 52, 62, 72, 79, 86, 99, 103, 130, 141, 152, 164, 165, 187, 194, 203, 205, 210, 223, 226, 255, 263, 275, 275, 295, 297, 340, 344, 345, 349, 357, 360, 363, 375, 377, 384, 385, 392, 399, 425, 495, 507, 516, 521, 540, 550], "ζ = 1/4*": [31, 31, 50, 58, 64, 68, 81, 90, 98, 100, 122, 127, 143, 145, 180, 183, 189, 204, 209, 211, 230, 233, 257, 257, 272, 276, 292, 295, 342, 347, 350, 351, 356, 360, 364, 374, 381, 381, 382, 382, 416, 427, 498, 506, 520, 526, 539, 548], "ζ = 1/2": [47, 47, 53, 53, 64, 64, 88, 88, 103, 103, 114, 114, 144, 144, 185, 185, 189, 189, 211, 211, 237, 237, 257, 257, 272, 272, 291, 291, 350, 350, 351, 351, 360, 360, 365, 365, 380, 380, 382, 382, 427, 427, 503, 503, 527, 527, 541, 541]}}, "density_of_states": {"bin_width_cm-1": 40, "percent_of_modes": [1, 12, 9, 7, 7, 8, 9, 4, 12, 13, 4, 0, 6, 6, 0]}, "mean_frequency_cm-1": 269, "mean_frequency_by_element_cm-1": {"Li": 335, "Cd": 95, "Si": 394, "S": 248}, "debye_temperature_of_the_mean_frequency_K": 516, "widest_gap_cm-1": 64, "branch_groups": [{"branches": 20, "range_cm-1": [0, 214], "kinetic_energy_percent": {"S": 56, "Cd": 27}}, {"branches": 4, "range_cm-1": [223, 263], "kinetic_energy_percent": {"S": 79, "Li": 11}}, {"branches": 4, "range_cm-1": [270, 298], "kinetic_energy_percent": {"S": 84}}, {"branches": 14, "range_cm-1": [338, 431], "kinetic_energy_percent": {"Li": 70, "S": 30}}, {"branches": 6, "range_cm-1": [495, 565], "kinetic_energy_percent": {"Si": 64, "S": 35}}], "zero_point_energy_meV_per_atom": 50.0, "vibrational_free_energy_meV_per_atom": {"50 K": 50, "100 K": 47, "200 K": 33, "298 K": 11, "600 K": -96, "1000 K": -296}, "vibrational_entropy_J_per_K_mol_atoms": {"50 K": 2.8, "100 K": 7.9, "200 K": 17.7, "298 K": 25.6, "600 K": 41.5, "1000 K": 53.9}, "isochoric_heat_capacity_J_per_K_mol_atoms": {"50 K": 4.8, "100 K": 10.5, "200 K": 18.0, "298 K": 21.2, "600 K": 23.9, "1000 K": 24.5}, "isochoric_specific_heat_at_298_K_J_per_g_K": 0.599, "mean_on_site_force_constant_N_per_m": {"Li": 49, "Cd": 91, "Si": 308, "S": 148}, "rms_displacement_along_one_axis_at_298_K_Å": {"Li": 0.143, "Cd": 0.129, "Si": 0.097, "S": 0.113}, "rms_displacement_along_one_axis_at_0_K_Å": {"Li": 0.092, "Cd": 0.047, "Si": 0.049, "S": 0.055}, "rms_displacement_by_axis_at_298_K_Å": {"Li": {"a": 0.141, "b": 0.142, "c": 0.147}, "Cd": {"a": 0.124, "b": 0.133, "c": 0.128}, "Si": {"a": 0.094, "b": 0.098, "c": 0.099}, "S": {"a": 0.112, "b": 0.113, "c": 0.113}}}, "structure": {"cell": {"a": 7.662, "b": 6.801, "c": 6.342}, "sites": [["Li", "4b", 0.2457, 0.1702, 0], ["Cd", "2a", 0, 0.3554, 0.4998], ["Si", "2a", 0, 0.6756, 1.0006], ["S", "2a", 0, 0.3761, 0.903], ["S", "2a", 0, 0.6947, 0.3361], ["S", "4b", 0.223, 0.8282, 0.8825]], "relaxed_in": "r²SCAN", "starting_structure": "a calculated one from the Open Quantum Materials Database"}, "ground_state": {"method": "r²SCAN", "program": "dft", "energy_above_hull_meV_per_atom": 0, "magnetic_order": "none"}, "notes_on_the_results": {"notes": ["The zone's boundary is listed only where a wave doubles the cell. The softest mode there has 61% of its kinetic energy on Cd and 30% on S, and moves the atoms mostly along a. Cd moves furthest."]}, "run_times": {"this_property": ["r²SCAN single point (16 atoms, 64 k-points): 31 s on 4 vCPUs (AMD EPYC).", "r²SCAN single point, 118 runs: from 9 s (16 atoms, 64 k-points) to 26 s (32 atoms, 32 k-points) on 16 vCPUs, summing to 34 min.", "r²SCAN DFPT permittivity and Born charges with their ground state (16 atoms, 36 k-points, further k-points of its own for the field's response): 35 s on 16 vCPUs (AMD EPYC).", "phonopy, phonon spectrum and thermal properties from given force constants (16 atoms): 3 s on 4 vCPUs (AMD EPYC).", "phonopy, phonon density of states from given force constants (16 atoms): 2 s on 4 vCPUs (AMD EPYC).", "phonopy, phonon dispersion from given force constants (16 atoms): 2 s on 4 vCPUs (AMD EPYC).", "Together these used 9.3 vCPU-hours."]}}